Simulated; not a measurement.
{"formula": "Ba2PrNbO6", "space_group": "R-3", "property": "elastic stiffness", "method": {"name": "r²SCAN, from the stresses under small strains with the atoms relaxed, at 0 K", "program": "our DFT code", "known_error": "In our tests of r²SCAN on semiconductors and insulators without moments, the bulk modulus was typically 6% from the measured one (167 crystals), and the shear modulus 4%, mostly too high (57)."}, "notes": ["The remaining notes are on the crystal's structure and ground state.", "Pr is calculated as trivalent, with its 4f electrons held in the core, so their moment and levels are left out. Its PAW file is pslibrary's, regenerated with an added f projector that was set by agreement with VASP.", "Pr's filled 4f level can really lie above the anions' bands, and narrow the gap greatly.", "The gap in r²SCAN is usually too narrow, unless a real 4f level lies inside it."], "caution": "Some of these results are doubtful; see the notes after them.", "values": {"bulk_modulus_GPa": null, "shear_modulus_GPa": null, "young_modulus_GPa": null, "poisson_ratio": null, "elastically_stable": null, "elastic_constants_GPa": null, "density_g_per_cm3": 6.25}, "measured": ["Measured on PrBa2NbO6 (Fm-3m): density 6.462 g/cm³."], "structure": {"cell": {"a": 6.133, "c": 14.796}, "sites": [["Ba", "6c", 0, 0, 0.252], ["Pr", "3a", 0, 0, 0], ["Nb", "3b", 0, 0, 0.5], ["O", "18f", 0.0319, 0.458, 0.2444]], "relaxed_in": "r²SCAN", "starting_structure": "a calculated one from the Materials Project"}, "ground_state": {"method": "r²SCAN", "program": "our DFT code", "energy_above_hull_meV_per_atom": 0, "magnetic_order_without_4f_moments": "none"}, "notes_on_the_results": {"notes": ["A strain of about 1% moves atoms by up to 0.24 Å, too far for the stresses to be taken as linear in it, so there are no reliable elastic constants. The crystal is very soft along that motion, or unstable. Atoms of the site O move furthest, one of them roughly along [011], under the strain ε₁ = −1% (x along a and y in the plane of a and b).", "A linear fit to the stresses all the same gives, in GPa, C₁₁ = 149, C₁₂ = 149, C₁₃ = 108, C₃₃ = 172, C₄₄ = 31.8, C₁₄ = 2.9, C₁₅ = 33.6 (atoms relaxed under strains of about 1%, x along a and y in the plane of a and b). By those the crystal would be mechanically unstable. These numbers may be far off, and don't count as results."]}, "run_times": {"this_property": ["Our DFT code, r²SCAN relaxation in a fixed cell for the elastic constants, 4 runs (10 atoms, 5×5×5 k-mesh): from 15 s (5 steps) to 16 s (7 steps) on 16 vCPUs (AMD EPYC), summing to 61 s."]}}